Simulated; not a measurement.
{"formula": "VMnCoIr", "space_group": "Pmmm", "property": "relaxed structure and formation energy", "method": {"name": "r²SCAN", "program": "dft", "known_error": "On magnetic metals in our tests, it missed measured formation enthalpies by 0.08 eV per atom and volumes by 2% on average. Its competing phases and elements may have used any of our builds. Put on one zero, their energies agreed within 0.13 meV per atom in nine of ten, but about one magnetic run in fifty ended in another state."}, "notes": ["A learned potential took the relaxation's first steps, and DFT finished it. No distortion of lower symmetry was looked for, except any that an order of spins or orbitals brings, so the crystal may be unstable against one.", "The values with spin–orbit coupling rest on a further run, with no atom moved and the spins started along c. All the others leave it out.", "The hull is built from a list of measured and predicted phases of these elements, in the same method. Most of those were relaxed by a learned potential and then loosely by DFT, which in a few left the potential's cell as it was.", "In our tests the cohesive energies of 22 transition metals missed by 0.4 eV per atom on average, and a compound carries its elements' errors in proportion.", "The states at the Fermi level are averaged over about 0.1 eV.", "Our list of phases has no other structure of this formula, so none was compared.", "r²SCAN puts the magnetic metals Cr, Fe and Co too low in energy beside many of their compounds, so one that has been made can seem unstable, most of all where that element is among its competing phases. In our tests, the formation energies of CoSb, Co₂P, Zr₂Co, HfCo₂, FeGe, FeSi and Cr₃Si lay about 0.1 to 0.2 eV per atom above measured ones, but those of Pt's alloys with Cr or Fe (CrPt₃, FePt, FePt₃ and Fe₃Pt) lay about as far below.", "r²SCAN can give a metal moments that are too large, or that the real one lacks, and can choose the wrong order."], "caution": "Some of these results are doubtful; see the notes after them.", "structure": {"cell": {"a": 2.979, "b": 4.14, "c": 4.24}, "sites": [["V", "1a", 0, 0, 0], ["Mn", "1g", 0, 0.5, 0.5], ["Co", "1d", 0.5, 0, 0.5], ["Ir", "1f", 0.5, 0.5, 0]], "relaxed_in": "r²SCAN", "before_relaxation": {"source": "a calculated one from the Alexandria database", "space_group": "Pmmm", "cell": {"a": 3.659, "b": 3.678, "c": 3.702}, "sites": [["V", "1a", 0, 0, 0], ["Mn", "1g", 0, 0.5, 0.5], ["Co", "1d", 0.5, 0, 0.5], ["Ir", "1f", 0.5, 0.5, 0]]}}, "values": {"formation_energy_eV_per_atom": -0.335, "energy_above_hull_meV_per_atom": 62, "cohesive_energy_eV_per_atom": 5.27, "band_gap_eV": 0.0, "states_at_fermi_level_per_eV_per_atom": 0.48, "unenhanced_sommerfeld_coefficient_mJ_per_K2_per_mol_of_atoms": 1.12, "density_g_per_cm3": 11.34, "volume_Å3_per_atom": 13.07, "magnetic_order": "ferromagnetic", "kind_of_order_is_decided_in_this_method": true, "net_moment_μB_per_formula_unit": 5.82, "formation_energy_with_spin_orbit_eV_per_atom": -0.334, "band_gap_with_spin_orbit_eV": 0.0, "states_at_fermi_level_with_spin_orbit_per_eV_per_atom": 0.49, "dimensions_of_bonding": 3, "is_polar": false, "nearest_neighbours_Å": {"Mn–Co": 2.55, "V–Ir": 2.55}, "neighbours": {"V": "4 Ir at 2.55 Å, 4 Co at 2.59 Å, 4 Mn at 2.96 Å and 2 V at 2.98 Å", "Mn": "4 Co at 2.55 Å, 4 Ir at 2.59 Å, 4 V at 2.96 Å and 2 Mn at 2.98 Å", "Co": "4 Mn at 2.55 Å, 4 V at 2.59 Å, 4 Ir at 2.96 Å and 2 Co at 2.98 Å", "Ir": "4 V at 2.55 Å, 4 Mn at 2.59 Å, 4 Co at 2.96 Å and 2 Ir at 2.98 Å"}, "lowest_mixture_of_other_formulas": [{"formula": "VIr", "space_group": "Cmmm", "share_of_atoms": 0.5, "formation_energy_eV_per_atom": -0.605, "structure_is_from": "the Materials Project"}, {"formula": "MnCo2", "space_group": "Cmmm", "share_of_atoms": 0.25, "formation_energy_eV_per_atom": -0.151, "structure_is_from": "our own calculations"}, {"formula": "Mn2Co", "space_group": "I4/mmm", "share_of_atoms": 0.25, "formation_energy_eV_per_atom": -0.227, "structure_is_from": "our own calculations"}], "energy_above_that_mixture_meV_per_atom": 62}, "notes_on_the_results": {"notes": ["The crystal's relaxation moved far from the starting structure.", "The formation energy is relative to bcc V, antiferromagnetic δ-Mn (lower in r²SCAN than its usual form), ferromagnetic fcc Co (lower in r²SCAN than its usual form) and fcc Ir."]}, "run_times": {"relaxation_and_ground_state": ["The learned potential PET-OMat, first guess at the structure, which DFT may not use (4 atoms): 10 s on 4 vCPUs (AMD EPYC).", "r²SCAN single point, 4 runs (spin-polarised): from 17 s (4 atoms, 200 k-points) to 69 s (8 atoms, 320 k-points, light settings) on 4 vCPUs, summing to 3.3 min.", "r²SCAN relaxation, 2 runs (4 atoms, 686 k-points, spin-polarised): 31 s (9 steps) and 47 s (8 steps) on 4 vCPUs (Intel Xeon).", "r²SCAN relaxation, 8 runs (spin-polarised): from 10 s (4 atoms, 686 k-points, 6 steps) to 65 s (8 atoms, 2,028 k-points, 6 steps) on 16 vCPUs (AMD EPYC), summing to 4.0 min.", "r²SCAN single point, 29 runs (spin-polarised, light settings): from 8 s (4 atoms, 588 k-points) to 36 s (8 atoms, 320 k-points) on 4 vCPUs, summing to 8.2 min.", "r²SCAN single point, 3 runs (8 atoms, spin-polarised, light settings): from 12 s (288 k-points) to 17 s (7×7×7 k-mesh) on 16 vCPUs (AMD EPYC), summing to 43 s.", "r²SCAN single point with band energies (4 atoms, 3,872 k-points, bands at 642 k-points, spin-polarised): 20 s on 16 vCPUs (AMD EPYC).", "r²SCAN single point with density of states (4 atoms, 2,662 k-points, spin-polarised): 18 s on 16 vCPUs (AMD EPYC).", "r²SCAN+SOC single point with density of states (4 atoms, 2,662 k-points): 44 s on 16 vCPUs (AMD EPYC).", "Together these used 2.5 vCPU-hours."]}}